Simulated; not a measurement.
{"formula": "Ba7SrTi8O24", "space_group": "I4mm", "property": "electric field gradients and quadrupole couplings", "method": {"name": "r²SCAN", "program": "dft", "known_error": "In our tests on 74 crystals, 83 quadrupole couplings of various elements lay typically 10% from the measured ones, and within 25% four times in five, though small ones can be far off."}, "notes": ["The gradients are for atoms at rest. Vzz is the tensor's principal value of largest size. A coupling is the size of eQVzz/h, for the isotope's tabulated quadrupole moment Q (Stone, IAEA, INDC(NDS)-0833, 2021). A site's number counts its element's sites in the structure's order.", "The remaining notes are on the crystal's structure and ground state.", "The gap in r²SCAN is typically 20 to 30% too narrow, by our tests."], "structure": {"cell": {"a": 7.928, "c": 16.353}, "sites": [["Ba", "2a", 0, 0, 0], ["Ba", "2a", 0, 0, 0.2486], ["Ba", "2a", 0, 0, 0.4981], ["Ba", "4b", 0, 0.5, 0.2488], ["Ba", "4b", 0, 0.5, 0.499], ["Sr", "2a", 0, 0, 0.7528], ["Ti", "8c", 0.2482, 0.2482, 0.6292], ["Ti", "8c", 0.2489, 0.2489, 0.8774], ["O", "8c", 0.2455, 0.2455, 0.7406], ["O", "8c", 0.2494, 0.2494, 0.9894], ["O", "8d", 0.2466, 0, 0.8671], ["O", "8d", 0.2481, 0, 0.6189], ["O", "8d", 0.251, 0, 0.1201], ["O", "8d", 0.2511, 0, 0.3679]], "relaxed_in": "r²SCAN", "starting_structure": "an ordered model of a disordered alloy, made by putting other elements into a structure from the Materials Project or the Crystallography Open Database and relaxing it with the learned potential PET-OMat"}, "values": {"sites": {"Ba1": {"Vzz_1e21_V_per_m2": -0.54, "asymmetry": 0.0, "isotope": "137Ba", "quadrupole_coupling_size_MHz": 3.08, "highest_NQR_line_MHz": 1.54}, "Ba2": {"Vzz_1e21_V_per_m2": -2.93, "asymmetry": 0.0, "isotope": "137Ba", "quadrupole_coupling_size_MHz": 16.7, "highest_NQR_line_MHz": 8.37}, "Ba3": {"Vzz_1e21_V_per_m2": -1.2, "asymmetry": 0.0, "isotope": "137Ba", "quadrupole_coupling_size_MHz": 6.84, "highest_NQR_line_MHz": 3.42}, "Ba4": {"Vzz_1e21_V_per_m2": 0.71, "asymmetry": 0.49, "isotope": "137Ba", "quadrupole_coupling_size_MHz": 4.05, "highest_NQR_line_MHz": 2.11}, "Ba5": {"Vzz_1e21_V_per_m2": 0.33, "asymmetry": 0.33, "isotope": "137Ba", "quadrupole_coupling_size_MHz": 1.86, "highest_NQR_line_MHz": 0.947}, "Sr": {"Vzz_1e21_V_per_m2": 0.35, "asymmetry": 0.0, "isotope": "87Sr", "quadrupole_coupling_size_MHz": 2.6, "highest_NQR_line_MHz": 0.433}, "Ti1": {"Vzz_1e21_V_per_m2": 2.01, "asymmetry": 0.03, "Vzz_axis": "along c (towards a neighbouring O)", "isotope": "49Ti", "quadrupole_coupling_size_MHz": 12.0, "highest_NQR_line_MHz": 2.57}, "Ti2": {"Vzz_1e21_V_per_m2": 1.44, "asymmetry": 0.21, "Vzz_axis": "towards a neighbouring O", "isotope": "49Ti", "quadrupole_coupling_size_MHz": 8.59, "highest_NQR_line_MHz": 1.83}, "O1": {"Vzz_1e21_V_per_m2": 1.81, "asymmetry": 0.33, "isotope": "17O", "quadrupole_coupling_size_MHz": 1.12, "highest_NQR_line_MHz": 0.329}, "O2": {"Vzz_1e21_V_per_m2": 1.92, "asymmetry": 0.04, "isotope": "17O", "quadrupole_coupling_size_MHz": 1.19, "highest_NQR_line_MHz": 0.357}, "O3": {"Vzz_1e21_V_per_m2": 2.77, "asymmetry": 0.25, "isotope": "17O", "quadrupole_coupling_size_MHz": 1.71, "highest_NQR_line_MHz": 0.507}, "O4": {"Vzz_1e21_V_per_m2": 2.73, "asymmetry": 0.25, "isotope": "17O", "quadrupole_coupling_size_MHz": 1.69, "highest_NQR_line_MHz": 0.5}, "O5": {"Vzz_1e21_V_per_m2": 2.95, "asymmetry": 0.27, "isotope": "17O", "quadrupole_coupling_size_MHz": 1.83, "highest_NQR_line_MHz": 0.54}, "O6": {"Vzz_1e21_V_per_m2": 2.92, "asymmetry": 0.18, "isotope": "17O", "quadrupole_coupling_size_MHz": 1.81, "highest_NQR_line_MHz": 0.54}}}, "ground_state": {"method": "r²SCAN", "program": "dft", "energy_above_hull_meV_per_atom": 4, "magnetic_order": "none"}, "run_times": {"this_property": ["r²SCAN single point with electric field gradients (40 atoms, 75 k-points): 17 s on 16 vCPUs (AMD EPYC)."]}}